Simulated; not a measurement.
{"formula": "K2Ti6O13", "space_group": "C2/m", "property": "relaxed structure and ground state", "method": {"name": "r²SCAN0", "program": "dft", "in_general": "The crystal is relaxed with density functional theory in a plane-wave PAW code, using r²SCAN0, a hybrid of r²SCAN with a quarter of exact exchange, with spin. DFT starts from a learned potential's guess (PET-MAD or PET-OMat) where that lies near the starting structure, and from the starting structure too where the guess goes far. A few collinear magnetic orders are tried wherever a moment survives, and the relaxation keeps the starting symmetry unless such an order lowers it. All this is at 0 K, for perfectly ordered crystals, without zero-point energy, spin–orbit coupling, a Hubbard U or long-range dispersion forces. Here r²SCAN relaxes each crystal first and searches its magnetic orders. r²SCAN0 then relaxes it again on a coarser k-mesh, and its energy is corrected to the usual mesh by the change that r²SCAN shows between the two. In HSE06, where we tested it, that leaves an error of about 2 meV per atom in an insulator, and up to 20 in a metal. Where both functionals give a crystal no moments and a gap of over 0.15 eV, and r²SCAN shows that the coarser mesh displaces its structure, that is corrected in the same way."}, "structure": {"cell": {"a": 15.547, "b": 3.762, "c": 9.07, "beta": 99.85}, "sites": [["K", "4i", 0.4548, 0, 0.2467], ["Ti", "4i", 0.1144, 0, 0.0961], ["Ti", "4i", 0.1711, 0, 0.4374], ["Ti", "4i", 0.2319, 0, 0.7768], ["O", "2a", 0, 0, 0], ["O", "4i", 0.0784, 0, 0.2905], ["O", "4i", 0.1351, 0, 0.6154], ["O", "4i", 0.1669, 0, 0.9152], ["O", "4i", 0.2388, 0, 0.2402], ["O", "4i", 0.2962, 0, 0.5718], ["O", "4i", 0.3578, 0, 0.8873]], "relaxed_in": "r²SCAN0", "starting_structure": "a measured one from the Crystallography Open Database", "before_relaxation": {"space_group": "C2/m", "cell": {"a": 15.582, "b": 3.82, "c": 9.112, "beta": 99.76}, "sites": [["K", "4i", 0.454, 0, 0.2474], ["Ti", "4i", 0.1142, 0, 0.098], ["Ti", "4i", 0.1716, 0, 0.4386], ["Ti", "4i", 0.2325, 0, 0.7762], ["O", "2a", 0, 0, 0], ["O", "4i", 0.0764, 0, 0.291], ["O", "4i", 0.133, 0, 0.616], ["O", "4i", 0.1677, 0, 0.917], ["O", "4i", 0.237, 0, 0.237], ["O", "4i", 0.2964, 0, 0.572], ["O", "4i", 0.3591, 0, 0.891]]}}, "values": {"volume_Å3_per_atom": 12.44, "density_g_per_cm3": 3.64, "formation_energy_eV_per_atom": -3.247, "band_gap_eV": 5.65, "least_direct_gap_eV": 5.72, "magnetic_order": "none"}, "measured": ["Measured at an unlisted temperature: a = 15.582 Å, b = 3.820 Å, c = 9.112 Å and β = 99.76° (Cid-Dresdner and Buerger, Zeitschrift für Kristallographie 117, 411, 1962; COD 9008090). The relaxed volume is 2.2% smaller. In the measured cell, the relaxed fractional coordinates put every atom within 0.04 Å of its measured place."], "notes_on_the_results": {"notes": ["Relaxed K₂Ti₆O₁₃: space group C2/m, 21 atoms in the primitive cell, 12.44 Å³ per atom, 3.64 g/cm³", "Neighbours: K has 8 O at 2.67 to 3.09 Å [3 more O at 3.34 to 3.35 Å]. Ti1, Ti2 and Ti3 have 6 O at 1.74 to 2.26 Å [TiO₆ octahedron, uneven bonds, angles 77 to 110°]. O1 has 2 Ti at 1.84 Å (180° apart) and 4 K at 3.09 Å. O2 and O3 have 2 Ti at 1.79 to 1.94 Å (111° apart) and 2 K at 2.67 to 2.77 Å. O4 has 2 Ti at 1.74 and 1.95 Å (169° apart) and 2 K at 2.89 Å. O5 and O6 have 4 Ti at 1.95 to 2.26 Å. O7 has 3 Ti (2 at 1.93 and 1 at 2.04 Å). The shortest Ti–Ti distance is 3.06 Å, K–Ti 3.44 Å and K–K 3.76 Å.", "Formation energy: −3.247 eV per atom, from bcc K (space group Im-3m), ω-Ti (space group P6/mmm, ferrimagnetic in the lowest state that our search found in r²SCAN0, unlike the real metal; r²SCAN0 puts this form 99 meV per atom lower than hcp Ti) and O₂ molecules.", "Magnetism: no moments.", "r²SCAN had relaxed the crystal to 12.69 Å³ per atom.", "Band gap (r²SCAN0): 5.65 eV, indirect, from the zone-boundary point k = (0.5, 0.5, −0.5) to a point near k = (1, 0.18, 0). The least direct gap is 5.72 eV, at a point near k = (1, 0.38, 0). On this structure r²SCAN's gap is 3.38 eV, from the zone-boundary point k = (0.5, 0.5, −0.5) to Γ, and its least direct gap is 3.46 eV. Here k is in the reciprocal axes of the conventional cell."]}, "run_times": {"this_calculation": ["r²SCAN single point, 2 runs (21 atoms): 6 s (15 k-points) and 17 s (36 k-points, spin-polarised) on 4 vCPUs.", "r²SCAN single point, 2 runs (21 atoms, 150 k-points): 7 to 10 s each on 16 vCPUs (AMD EPYC).", "r²SCAN relaxation (21 atoms, 36 k-points, 6 steps): 9 s on 16 vCPUs (AMD EPYC).", "r²SCAN0 relaxation (21 atoms, 15 k-points, 7 steps): 59 s on 16 vCPUs (AMD EPYC).", "r²SCAN single point with band energies, 2 runs (21 atoms, 36 k-points): 6 s (bands at 45 k-points) and 7 s (bands at 89 k-points) on 16 vCPUs (AMD EPYC).", "r²SCAN0 single point with band energies (21 atoms, 25 k-points, bands at 5 k-points): 66 s on 16 vCPUs (Intel Xeon).", "Together these used 45 vCPU-minutes."]}}